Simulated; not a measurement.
{"formula": "ZrTiCu", "space_group": "I4mm", "property": "Bader charges", "method": {"name": "r²SCAN, with Bader's analysis of the density", "program": "our DFT code", "known_error": "In our tests on over 100 crystals, our DFT code's and VASP's mean charges of an element differed by 0.01 e in the median, and by about 0.3 e at most, in perchlorates, where our DFT code's match a calculation with all the electrons."}, "notes": ["A Bader charge is not an oxidation state: in a salt it's usually smaller, and in an alloy it also counts how the atoms share the space.", "Our own script averages the atoms' charges, and gives any maximum of the density on a bond between two like atoms of a non-metal or metalloid to those atoms.", "Electrons between the atoms, as in an electride, count as an atom's unless the density has a maximum there."], "caution": "The crystal's structure or ground state is in some doubt; see the notes after the results.", "structure": {"cell": {"a": 3.075, "c": 10.921}, "sites": [["Zr", "2a", 0, 0, 0], ["Ti", "2a", 0, 0, 0.3135], ["Cu", "2a", 0, 0, 0.6794]], "relaxed_in": "r²SCAN", "starting_structure": "a calculated one from the Materials Project"}, "values": {"mean_charges_e": {"Zr": 0.44, "Ti": 0.82, "Cu": -1.27}, "mean_basin_volumes_Å3": {"Zr": 19.2, "Ti": 13.3, "Cu": 19.1}}, "ground_state": {"method": "r²SCAN", "program": "our DFT code", "energy_above_hull_meV_per_atom": 16, "magnetic_order": "none"}, "notes_on_the_results": {"notes": ["The remaining notes are on the crystal's structure and ground state.", "Another structure of this formula, one from OQMD in space group P4/nmm, lies 7 meV per atom below the crystal."]}, "run_times": {"this_property": ["Our DFT code, r²SCAN single point with Bader charges (3 atoms, 4,096 k-points): 30 s on 4 vCPUs (Intel Xeon)."]}}